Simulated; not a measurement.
{"formula": "NaCd2MnBr8", "space_group": "P2/m", "property": "effective masses", "method": {"name": "r²SCAN+U+rVV10 without spin–orbit coupling or phonons, as the bare bands' conductivity masses, averaged over each edge's carriers at 300 K", "program": "The DFT code and BoltzTraP2 26.3.1"}, "notes": ["A carrier's mass is the harmonic mean over directions.", "The distance to the next band is the least at one k-point, among the states within 0.1 eV of the edge.", "The moments are held in their order, which a real crystal may have lost at 300 K. Another order, even of nearly the same energy, can halve or double a heavy mass.", "Values are capped at 50 mₑ. A heavier mass is only rough, and the interpolation's noise can make it far too light.", "These masses can depend strongly on the U, and with the same U two codes differed by a quarter in one of our tests. Real carriers in such a crystal may hop as small polarons, which are left out.", "The remaining notes are on the crystal's structure and ground state.", "In our tests on five chlorides and bromides, the gap in r²SCAN with a U was up to 1.5 eV too narrow.", "r²SCAN+U+rVV10 can choose the wrong magnetic order, or give one to a crystal that really has none."], "caution": "Some of these results are doubtful; see the notes after them.", "structure": {"cell": {"a": 6.239, "b": 7.959, "c": 6.826, "beta": 91.39}, "sites": [["Na", "1a", 0, 0, 0], ["Cd", "2l", 0.5, 0.2551, 0.5], ["Mn", "1b", 0, 0.5, 0], ["Br", "2m", 0.2722, 0, 0.6574], ["Br", "2n", 0.2493, 0.5, 0.6544], ["Br", "4o", 0.2374, 0.2786, 0.1431]], "relaxed_in": "r²SCAN+U+rVV10 (U = 1.7 eV on Mn)", "starting_structure": "a calculated one from the Alexandria database"}, "values": {"electron_mass_mₑ": 16, "electron_masses_by_direction_mₑ": {"along b": 5.8, "at 11° from [101]": "over 50", "at 6° from [10−1]": "over 50"}, "electron_density_of_states_mass_mₑ": 11, "effective_density_of_conduction_states_at_300_K_per_cm3": 9.1e+20, "distance_to_the_next_conduction_band_of_its_spin_eV": 2.52, "hole_mass_mₑ": 4.8, "hole_masses_by_direction_mₑ": {"at 17° from the normal to the bc plane": 2.6, "at 17° from c": 6.8, "along b": 10}, "hole_density_of_states_mass_mₑ": 8.8, "effective_density_of_valence_states_at_300_K_per_cm3": 6.6e+20, "distance_to_the_next_valence_band_of_its_spin_eV": 0.0}, "ground_state": {"method": "r²SCAN+U+rVV10", "program": "dft", "energy_above_hull_meV_per_atom": 76, "magnetic_order": "antiferromagnetic"}, "notes_on_the_results": {"notes": ["Electrons: 5.81 mₑ along b, 120 at 11° from [101] and 290 at 6° from [10−1], with a harmonic mean of 16.3. Their density-of-states mass, with all bands and valleys, is 11.0 mₑ. At the edge's own wavevector, the next band of its spin lies 2.84 eV higher. Among the states within 0.1 eV of the edge, that vertical distance falls to about 2.52 eV.", "The gap of these bands, 0.61 eV, is well under HSE06's, 1.29, so their edges may be other states than the real ones, or have other shapes.", "The magnetic cell is twice as large as the crystal's primitive cell. That folds the bands, so the next band can be the same one, brought from another wavevector."], "on_the_method": {"known_error": "We have no test on magnets or on bands as narrow as its electrons' and holes', whose masses depend strongly on the functional and the U, and whose real carriers often hop as small polarons."}}, "run_times": {"this_property": ["r²SCAN+U+rVV10 single point with band energies, 7 runs (24 atoms, 60 k-points, spin-polarised): from 11 s (bands at 2 k-points) to 83 s (bands at 320 k-points) on 16 vCPUs (AMD EPYC), summing to 5.5 min.", "BoltzTraP2, band interpolation and Boltzmann transport (24 atoms, 26 bands, 562 irreducible k-points): 17 s on 4 vCPUs (AMD EPYC).", "Together these used 88 vCPU-minutes."]}}